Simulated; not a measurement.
{"property": "binding energies and charge levels of a defect pair", "host": "cuprite Cu₂O", "formula": "Cu2O", "space_group": "Pn-3m", "defect": "Na on a site of Cu next to Na on a site of Cu", "symbol": "Na_Cu–Na_Cu", "method": "The defects' values and the gaps are calculated by DFT, and not measured. The main ones are the hybrid HSE06's, with r²SCAN's beside them where those were obtained. The program is the DFT code, a plane-wave PAW code, at 420 eV, with one mean-value k-point in each supercell. In every functional the cell is held at r²SCAN's lattice, and the host's sites and the distances between them are r²SCAN's. At each charge r²SCAN relaxed many starts in the small cell (sites, bonds made or broken, spins and random moves), and the best of those in the main cell. HSE06 then relaxed the best few at the charges that might be stable, with further starts where a carrier might settle on one atom. Charged cells have Kumagai and Oba's correction (Phys. Rev. B 89, 195205), by our own code, with the static permittivity. Band edges are the perfect crystal's in the same functional, a hybrid's from a coarse mesh plus r²SCAN's change to a fine one, and they aren't shifted to the measured gap. As a check of the size, r²SCAN's lowest structures were relaxed again in the large cell. There is no spin–orbit coupling, dispersion term or vibrational energy. Each run's spin is collinear and fixed. Open shells with no net spin were tried only on dangling bonds in a covalent crystal, or where some moments had turned over by themselves. Holes on separate anions were mostly tried only with parallel spins, so their net spin is undecided.", "known_error": "Against 60 measured levels of pairs, most of them in Si and none a deep one in an oxide, this method's HSE06 missed by 0.09 eV on average and by at most 0.42, so close levels or spins may be in the wrong order, and 14 of the 60 came out metastable or at or beyond a band's edge. Against 18 measured binding energies HSE06 missed by 0.21 eV on average and by at most 0.74, nearly always binding too strongly. Other functionals' values weren't checked against measurements. Levels in wide-gap oxides and nitrides are probably less sure, since they move with the share of exact exchange. The large cell moved about 95% of r²SCAN's levels and bindings by 0.09 eV or less, though it tends to move a layered host's further. Searching 61 defects again, with three times the random moves, found a lower state in HSE06 for 5 of them, by 0.2 to 0.5 eV, and at 7 of 183 stable charges.", "definitions": "The two parts are nearest neighbours of their kinds of site, and an interstitial lies beside its partner or on an atom beside it. A binding energy is the separate parts' energy less the pair's, so it's positive where they attract. At a fixed charge the parts share it in the cheapest way that their counted states allow, which may leave a hole (h⁺) or an electron (e⁻) to the crystal. At a given Fermi level each has its own stable charge, and electrons come and go at that level. A neutral defect is the lowest of its neutral state and its charged ones with their carriers given to the crystal, at the band's edge or self-trapped. Each charge has the lowest sites, shape and spin that were found for it, so a level may join states on unlike sites. Levels are thermodynamic. Stable charges, structures and unlabelled values are HSE06's. A level at or just beyond an edge is of a localised state, and may lie inside the real gap, above all where HSE06's is too narrow. Another functional's values are for the same charges, from its own valence band, and may lie outside its own gap. They're left out where no such state was obtained in it, or its lowest isn't counted. A state isn't counted if a carrier has over 30% of its weight spread on the far half of the atoms, so shallow, hydrogen-like levels are missing, and such a donor or acceptor shows as charged across the gap. Nor is one in which the host breaks down at an extreme charge, by joining its anions with more holes than the parts bring or by further atoms leaving their sites, though most that have a milder charge's shape do count, as do most pairs with v_O at +2. Such states weren't searched in full. A state's energy is its cell's less the perfect cell's, with its electrons exchanged at the valence band's top and no reservoir for its atoms. Its nearest atoms are in Å from its middle. An atom's moment is the spin in its share of the cell, which can be a neighbour's dangling bond's. A small v is a vacancy.", "notes_with_values_in_HSE06_unless_they_name_another_method": [], "band_gap_eV": {"HSE06": 2.03, "r2SCAN": 0.79}, "binding_energies": {"at_fixed_charge": [{"reaction": "Na_Cu(0) + Na_Cu(0) → Na_Cu–Na_Cu(0)", "binding_eV": {"HSE06": 0.08, "r2SCAN": 0.3, "r2SCAN_in_the_large_cell": 0.27}}], "by_fermi_level_in_HSE06": [{"fermi_level": "the valence band's top", "reaction": "Na_Cu(0) + Na_Cu(0) → Na_Cu–Na_Cu(0)", "binding_eV": {"HSE06": 0.08}}, {"fermi_level": "mid-gap", "reaction": "Na_Cu(0) + Na_Cu(0) → Na_Cu–Na_Cu(0)", "binding_eV": {"HSE06": 0.08}}, {"fermi_level": "the conduction band's bottom", "reaction": "Na_Cu(0) + Na_Cu(0) → Na_Cu–Na_Cu(0)", "binding_eV": {"HSE06": 0.08}}], "between_neutral_defects_in_HSE06": {"binding_eV": {"HSE06": 0.08}, "with_their_carriers_in_the_crystal": []}}, "stable_charges_in_HSE06": [0], "charge_transition_levels": [], "parts_alone": {"Na_Cu": {"stable_charges_in_HSE06": [0], "charge_transition_levels": []}}, "states": [{"method": "HSE06", "charge": 0, "stable_for_fermi_levels_eV": [0.0, 2.03], "net_spin_μB": 0, "structure": "One Na lies between the sites, with 4 O at 2.18 to 2.53 Å. One Na lies between the sites, with 4 O at 2.17 to 2.53 Å and 3 Cu at 2.57 to 2.76 Å. A 2-fold site of Cu is empty, 1.15 Å from the Na and 4.08 Å from the Na. A 2-fold site of Cu is empty, 1.86 Å from the Na and 1.08 Å from the Na. The two empty sites are 3.00 Å apart. Those two atoms are 2.94 Å apart. Of the host's other atoms, these have drawn together: Cu–Cu from 3.00 to 2.47 Å.", "energy_eV": {"HSE06": 10273.124}, "of_which_Kumagai_Oba_correction_eV": 0, "nearest_atoms": ["Na -0.01 -0.66 0.63", "Na 0.01 1.45 -1.42", "O 1.11 -0.42 -1.59", "O -1.12 1.61 0.43", "O 1.13 -0.33 2.46", "O -1.15 -2.49 0.33", "O 1.06 3.72 -1.69", "O -1.04 1.71 -3.70", "Cu 0.01 3.26 -3.25"], "next_state_found": {"method": "HSE06", "higher_by_eV": {"HSE06": 0.04}, "net_spin_μB": 0, "structure": "One Na lies on a 2-fold site of Cu, with 2 O at 2.10 Å. One Na lies on a 2-fold site of Cu, with 2 O at 2.10 Å. Those two atoms are 3.34 Å apart."}}], "search": {"charges_tried": [-2, -1, 0, 1], "r2SCAN_relaxations_in_the_small_cell": 275, "r2SCAN_relaxations_in_the_main_cell": 18, "HSE06_relaxations": 3}, "host_crystal": {"lattice": "relaxed in r²SCAN", "primitive_cell_Å": ["4.2457 0.0000 0.0000", "0.0000 4.2457 0.0000", "0.0000 0.0000 4.2457"], "atoms_Å": ["Cu 0.0000 0.0000 0.0000", "Cu 0.0000 2.1228 2.1228", "Cu 2.1228 2.1228 0.0000", "Cu 2.1228 0.0000 2.1228", "O 1.0614 1.0614 1.0614", "O 3.1842 3.1842 3.1842"], "static_permittivity_in_r2SCAN_xx_yy_zz": [9.2, 9.2, 9.2], "supercells": {"small": {"atoms": 72, "nearest_image_Å": 10.4}, "main": {"atoms": 120, "nearest_image_Å": 12.7, "matrix": [[-2, 1, 2], [2, -2, 1], [2, 1, 2]], "k_point": [0.23, -0.23, 0.25]}, "large": {"atoms": 240, "nearest_image_Å": 15.9}}}, "run_times": ["search of many r²SCAN relaxations, four at a time, in the small cell, 5 runs (72 atoms): 1,163 to 3,243 s each on 16 vCPUs (AMD EPYC, Intel Xeon).", "r²SCAN relaxation, in the main cell, 19 runs: 57 to 207 s each on 8 vCPUs (AMD EPYC, Intel Xeon).", "HSE06 band edges, in the primitive cell (6 atoms): 10 s on 32 vCPUs (AMD EPYC).", "r²SCAN band edges, in the primitive cell, 2 runs (6 atoms): 4 to 7 s each on 32 vCPUs (AMD EPYC).", "HSE06 relaxation, in the main cell, 4 runs: 5 to 10 s each on one H100.", "r²SCAN relaxation, in the large cell, 2 runs: 5 to 7 s each on one H100."]}